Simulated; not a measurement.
{"formula": "ScCoIrSi2", "space_group": "I-4m2", "property": "Mössbauer parameters", "of": {"nucleus": "193Ir"}, "method": {"name": "r²SCAN", "program": "dft", "known_error": "These runs use's own PAW data, which differ from the ground state's."}, "notes": ["Spin–orbit coupling is left out, which can move the gradients at and beside Ir. In our tests it moved some heavy elements' by next to nothing, and Bi's in Bi₂Se₃ by over half.", "The remaining notes are on the crystal's structure and ground state.", "r²SCAN puts the magnetic metals Cr, Fe and Co too low in energy beside many of their compounds, so one that has been made can seem unstable, most of all where that element is among its competing phases."], "structure": {"cell": {"a": 3.874, "c": 9.724}, "sites": [["Sc", "2a", 0, 0, 0], ["Co", "2c", 0, 0.5, 0.25], ["Ir", "2d", 0, 0.5, 0.75], ["Si", "4e", 0, 0, 0.3793]], "relaxed_in": "r²SCAN", "starting_structure": "a calculated one from the Open Quantum Materials Database"}, "values": {"sites": {"Ir": {"isomer_shift_mm_per_s": 0.61, "quadrupole_splitting_mm_per_s": 0.54, "Vzz_1e21_V_per_m2": 3.53, "asymmetry": 0, "Vzz_axis": "along c"}}}, "ground_state": {"method": "r²SCAN", "program": "dft", "energy_above_hull_meV_per_atom": 45, "magnetic_order": "none"}, "notes_on_the_results": {"notes": ["The parameters are for atoms at rest. Velocities are for the γ ray of 73 keV. The splitting has the sign of eQVzz, for the ground level's tabulated quadrupole moment Q of +751 mb (Stone, IAEA, INDC(NDS)-0833, 2021).", "By Löwdin's projections in the DFT code, Ir's d orbitals hold 8.15 electrons, and dxy + dx²−y² − (dxz + dyz)/2 − dz² is −0.07, with z along the axis of Vzz. These counts move charge from anions to cations, so they compare only between sites with like neighbours, and to about 0.03 electron. A positive imbalance makes Vzz more positive, but uneven p orbitals, which aren't counted, often outweigh it.", "The isomer shift is against Ir metal, from the density at the nucleus by a straight line that is fitted to the measured shifts of 7 sites. So few sites make the known error itself unsure, and five of them are complex ions, which we calculated in salts of our own choice."]}, "run_times": {"this_property": ["r²SCAN single point with electric field gradients (5 atoms, 5,400 k-points): 72 s on 4 vCPUs (Intel Xeon).", "r²SCAN single point with electric field gradients on a coarser k-mesh as a check (5 atoms, 3,087 k-points): 38 s on 4 vCPUs (Intel Xeon).", "r²SCAN single point (5 atoms, 1,200 k-points): 19 s on 4 vCPUs (AMD EPYC).", "Together these used 8.6 vCPU-minutes."]}}